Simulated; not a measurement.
{"formula": "KBePO4", "space_group": "Pna2_1", "property": "second-order optical susceptibility", "method": {"name": "r²SCAN perturbation theory to third order, for the electrons at low frequency with the ions held", "program": "The DFT code, with our own scripts for the figures over directions", "known_error": "In our tests on 17 crystals with gaps over 1.5 eV in r²SCAN, a main entry was typically 15% from the one measured with infrared light and at worst 3 times it, in NaNO₂, and small entries were far rougher."}, "notes": ["The response has local fields but no excitons, and keeps r²SCAN's own gap, which is about 6.1 eV on its k-mesh, though a mesh can miss the band edges.", "d is half of χ⁽²⁾, in Voigt's notation with x, y and z along a, b and c. Symmetry, and Kleinman's at low frequency, gives the entries that aren't listed, and all change sign in the inverted crystal.", "A powder's d is Kurtz and Perry's root mean square over orientations, which ignores phase matching. The largest d is a size, without its sign.", "Miller's ratio is the powder's d over the cube of the mean linear susceptibility.", "A direction in square brackets is a lattice vector's.", "The remaining notes are on the crystal's structure and ground state.", "The gap in r²SCAN is typically 20 to 30% too narrow, by our tests."], "values": {"powder_d_pm_per_V": 0.36, "largest_d_with_pump_and_harmonic_polarised_alike_pm_per_V": 0.56, "light_polarised_for_that_d": "along [011]", "d_pm_per_V": {"d32": 0.55, "d33": -0.45, "d31": 0.0}, "refractive_indices_for_light_polarised": {"along a": 1.549, "along b": 1.547, "along c": 1.553}, "miller_ratio_pm_per_V": 0.132}, "structure": {"cell": {"a": 8.342, "b": 8.503, "c": 4.93}, "sites": [["K", "4a", 0.0019, 0.2133, 0], ["Be", "4a", 0.1836, 0.4113, 0.5112], ["P", "4a", 0.191, 0.5813, 0.0126], ["O", "4a", 0.009, 0.5914, 0.0126], ["O", "4a", 0.241, 0.2388, 0.6096], ["O", "4a", 0.2474, 0.043, 0.2255], ["O", "4a", 0.2486, 0.4513, 0.2085]], "relaxed_in": "r²SCAN", "starting_structure": "a measured one from the Crystallography Open Database"}, "ground_state": {"method": "r²SCAN", "program": "dft", "energy_above_hull_meV_per_atom": 0, "magnetic_order": "none"}, "run_times": {"this_property": ["r²SCAN DFPT Raman tensors and χ⁽²⁾ with their ground state (28 atoms, 16 k-points, 45-point k-mesh for the density and further k-points of its own for the field's response): 85 s on 16 vCPUs (Intel Xeon)."]}}